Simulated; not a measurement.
{"fragment": "HCl", "formula": "HCl", "face": "MnP-type RhSi(011)", "about": "Part of a network of reactions for the thermal atomic layer deposition of RhSi on itself. The slab was cut from the crystal at rev-vdW-DF2's lattice (a = 5.570, b = 3.107, c = 6.393 Å), and is 7.0 Å thick, with its lowest 50% of atoms held and Si outermost. In rev-vdW-DF2 it had the lowest surface energy of 38 endings of 9 low-index faces that aren't polar, each in its smallest cell, at chemical potentials midway between those of the film's equilibria with its two neighbouring solids. In rev-vdW-DF2's tests of this slab with Cl, CO and an adatom, a finer k-mesh than the energies' moved an energy of adsorption by up to 0.02 eV (1.2%), and more held layers by 0.05 eV (3.8%), where the percentages are of those energies' mean size. The film is taken to be this form of the crystal, though it may grow in another, or be amorphous.", "method": "Plane-wave PAW DFT. rev-vdW-DF2 made the structures and vibrations, from starts that learned potentials proposed, and r²SCAN+rVV10, optB88-vdW and RPBE are single points on those structures. optB88-vdW is close kin to rev-vdW-DF2, so their agreement shows little, and RPBE has no dispersion, so it binds large fragments too weakly. A star marks what is adsorbed. Each fragment is alone in its cell on a clean face, where a film that grows is crowded and rough. Energies are electronic, with no zero-point energy unless they say so. The slab is Rh48Si48, with its lowest 48 atoms held, in a cell of 1.58 nm² by 22.5 Å, with a dipole correction. Its k-mesh is 2×2 shifted for structures and 2×2 shifted for energies, which are extrapolated from a Gaussian smearing of 0.2 eV. Each energy had a search for lower electronic states. rev-vdW-DF2's also tested for a magnet, and the other methods have spin only where it found one. Free molecules and solids were relaxed in rev-vdW-DF2 too, in cells and meshes of their own, and each method has one cutoff for them and the slab. Atoms count as bonded within 1.22 times the sum of their covalent radii plus 0.1 Å, and hollows of different stacking aren't told apart. Wavenumbers are with the slab held still, so by the reduced mass the stretch of a bond to one of its atoms is too low, by up to about half where that atom is much the lighter.", "search": "The learned potential PET-MAD relaxed 32 starts, which were made by docking it at random sites. It then tried 16 changes to the lowest. Another learned potential relaxed 48 more starts. DFT relaxed 5 of the proposed structures.", "known_errors": ["Against 9 binding energies of H, O and small molecules on Ru, Rh and Ir, derived from measurements, the mean absolute error was 0.33 eV (29% of the mean size) in rev-vdW-DF2, 0.49 (43%) in r²SCAN+rVV10, 0.33 (29%) in optB88-vdW and 0.29 (25%) in RPBE. In rev-vdW-DF2, all of them were too strong. RPBE's error is mostly that of NH₃ and two alkanes, which it binds too weakly or not at all. In rev-vdW-DF2, 7 differences between them of over 0.2 eV (0.61 on average) were 25% off, and 100% had the right sign. So rev-vdW-DF2 missed our pass mark (0.2 eV and 25%, with differences under 50% off and 85% right in sign). Trends between faces are barely tested. No measured case had a halogen, a precursor or a large ligand, or was on Mo or a compound.", "A random 75 early fragments were searched again, about three times as hard and from another seed. In rev-vdW-DF2 that found a state over 0.1 eV lower (3% of a mean formation energy) in 6 of them, by at most 0.8 eV. The larger ones among them had had about 50 to 65 starts on PET-MAD, where later ones have 112."], "first_starts_that_became_something_else_on_PET-MAD": {"Cl* + H*": 4}, "adsorption_energy_eV": {"reaction": "HCl(g) → HCl*", "rev-vdW-DF2": -0.34, "r²SCAN+rVV10": -0.37, "optB88-vdW": -0.37, "RPBE": 0.01, "range": "0.38 eV, 139% of their mean size (0.03 eV without RPBE)", "signs": "too near zero to tell"}, "desorption": {"about": "Whole, by detailed balance with an ideal gas, assuming that every collision sticks with no barrier, on 15 sites a nm². It may react sooner. The adsorbate's atoms vibrate harmonically on a rigid slab, with imaginary modes and those under 50 cm⁻¹ raised to that, which understates the entropy of what is loosely bound.", "°C": [200, 300, 400], "rev-vdW-DF2_zero_point_change_on_adsorbing_eV": 0.01, "free_energy_of_adsorption_at_10_Pa_eV": {"rev-vdW-DF2": [0.63, 0.82, 1.02], "r²SCAN+rVV10": [0.59, 0.78, 0.98], "optB88-vdW": [0.59, 0.79, 0.98]}, "log10_rate_constant_per_s": {"rev-vdW-DF2": [10.8, 11.3, 11.7], "r²SCAN+rVV10": [10.4, 11.0, 11.4], "optB88-vdW": [10.4, 11.0, 11.4], "range": [0.4, 0.3, 0.3]}, "unbound_at_this_structure_or_too_weakly_bound_for_a_rate_in": ["RPBE"]}, "in_rev-vdW-DF2": {"bonded": "no bond to the slab", "bonds_to_the_slab_Å": "none, and the nearest contact is 2.38 Å", "own_bonds_Å": {"Cl1–H2": 1.34}, "bader_charge_e": -0.1, "bader_charges_e": {"Cl1": -0.36, "H2": 0.26}, "work_function_eV": {"clean": 4.84, "with_it": 5.06}, "largest_move_of_a_slab_atom_Å": 0.02, "wavenumbers_cm-1": "15 36 68 309 357 2194", "structure_Å": "Cl1 0.00 0.00 2.61; H2 0.55 -0.25 1.42"}, "run_times": ["a search for a fragment's poses with the learned potential PET-MAD (98 atoms): 160 s on 16 vCPUs (AMD EPYC).", "relaxations with a learned potential, and not DFT (98 atoms): 7 s on one shared H100.", "rev-vdW-DF2 relaxation of a slab, 6 runs (96 to 98 atoms): 34 to 210 s each on 16 vCPUs (AMD EPYC).", "rev-vdW-DF2 single point on a slab, with a search for lower electronic states, 3 runs (96 to 98 atoms): 20 to 224 s each on 16 vCPUs (AMD EPYC).", "r²SCAN+rVV10 single point on a slab, with a search for lower electronic states, 2 runs (96 to 98 atoms): 98 to 460 s each on 16 vCPUs (AMD EPYC, Intel Xeon).", "optB88-vdW single point on a slab, with a search for lower electronic states, 2 runs (96 to 98 atoms): 29 to 34 s each on 16 vCPUs (AMD EPYC).", "RPBE single point on a slab, with a search for lower electronic states, 2 runs (96 to 98 atoms): 19 to 26 s each on 16 vCPUs (AMD EPYC).", "rev-vdW-DF2 force constants of an adsorbate by finite differences in the DFT code (98 atoms): 207 s on 16 vCPUs (AMD EPYC)."]}